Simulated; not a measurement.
{"title": "K dissolved in Rh", "series": ["Guests in Rh, on the host's site", "K in elemental metals, on the host's site"], "method": "Plane-wave PAW DFT in our DFT code, in a neutral periodic cell of the ideal crystal, of fixed size, at 0 K, with no zero-point energy or spin–orbit coupling. The learned potential PET-OMat-S 1.0 proposed starting structures, and gives none of the values. r²SCAN relaxed them with quicker settings: a 2×2×2 k-mesh, a smearing of 0.2 eV, coarser grids, larger cores for a host's late metals, and plane waves that fade out around 390 eV. r²SCAN's energies are single points at those structures, on a 6×6×6 mesh (interpolated from a coarser one) with that cutoff at 450 eV and a search for lower electronic and magnetic states, and are extrapolated from a smearing of 0.1 eV to none. PBEsol, RPBE and optB86b-vdW gave single points on the coarse mesh, with spin only where r²SCAN has moments and with those structures stretched to each one's own lattice, and take r²SCAN's correction for the mesh.", "definitions": "A solution energy is that of putting one guest atom in the crystal, and is positive where that costs energy. The guest comes from body-centred cubic K. A removed host atom joins the host. A relaxation volume is by how much the defect would swell a free crystal, from the cell's pressure. The strain energy is roughly what that swelling would take off the solution energy, and hasn't been taken off. A route's highest saddle includes the making of any vacancy, and so is its activation energy in equilibrium, along its easiest direction. Routes and sites that aren't listed aren't compared, and may be lower.", "known_errors": "These solution energies haven't been checked against measurements. In metals, solutes' activation energies by vacancies were on average 6% off the measured ones, and their differences 74%. That misses our mark for the differences. In tests, a final mesh 1.6 times as dense moved 9 solution energies by 0.03 eV on average (0.9% of their size, and 0.06 eV at most). Cells of twice the size moved 15 solution energies by 0.05 eV on average (1.4% of their size, and 0.19 eV at most). VASP in our DFT code's place moved 9 solution energies by 0.01 eV on average (0.3% of their size, and 0.03 eV at most).", "host": {"name": "Rh", "structure": "face-centred cubic", "space_group": "Fm-3m (225)", "r²SCAN lattice constants, Å": [3.801, 3.801, 3.801], "r²SCAN bulk modulus, GPa": 280, "supercell": "108 sites, at least 11.4 Å from their images"}, "sites": {"on the Rh site": {"solution energy, eV": {"r²SCAN": 4.35, "PBEsol": 4.68, "RPBE": 4.57, "optB86b-vdW": 4.26}, "agreement": "r²SCAN, PBEsol, RPBE and optB86b-vdW put it from 4.26 to 4.68 eV, a spread of 10% of r²SCAN's value.", "in r²SCAN": {"guest's nearest atoms' distances, Å": {"Rh": [2.77, 2.77, 2.77, 2.78, 2.78, 2.78, 2.78, 2.78, 2.78, 2.78, 2.78, 2.78]}, "guest's Bader charge, e": 0.54, "guest's Bader volume, Å³": 11.6, "guest's moment, μB": 0.0, "relaxation volume, Å³": 9.1, "those distances in the perfect crystal, Å": {"Rh": [2.69, 2.69, 2.69, 2.69, 2.69, 2.69, 2.69, 2.69, 2.69, 2.69, 2.69, 2.69]}, "guest's distance from the site, Å": 0.0, "largest move of a host atom, Å": 0.09, "strain energy of the fixed cell, eV": 0.05, "atoms around the guest (x y z from it, Å)": "Rh 1.96 0.00 1.96; Rh 0.00 1.96 1.96; Rh 1.96 1.96 0.00; Rh 1.96 -1.97 0.00; Rh 1.96 0.00 -1.97; Rh 0.00 1.96 -1.97; Rh 0.00 -1.97 1.96; Rh -1.97 1.96 0.00; Rh -1.97 0.00 1.96; Rh -1.96 -1.96 0.00; Rh 0.00 -1.96 -1.96; Rh -1.96 0.00 -1.96"}}}, "compared": {"each route's highest saddle over the guest on its lowest site, eV": {"by vacancies": {"r²SCAN": 2.88, "PBEsol": 3.35, "RPBE": 2.65, "optB86b-vdW": 3.1}}}, "run_times": ["r²SCAN relaxation of the perfect supercell, in our DFT code (108 atoms): 53 s on 16 vCPUs (AMD EPYC).", "r²SCAN single points at the full cutoff, on the fine mesh with a search for lower electronic states, and on the coarse mesh, in our DFT code (108 atoms): 690 s on 16 vCPUs (AMD EPYC).", "single points in PBEsol, RPBE, optB86b-vdW, in our DFT code (108 atoms): 174 s on 8 vCPUs (AMD EPYC).", "relaxations of a reference crystal or molecule in each functional, in our DFT code, 4 runs (1 to 2 atoms): 6 to 15 s each on 8 vCPUs (AMD EPYC).", "a search for single sites' forms with the learned potential PET-OMat-S 1.0, which only proposes structures (108 atoms): 28 s on 4 vCPUs (Intel Xeon).", "r²SCAN relaxations of one site, in our DFT code (108 atoms): 62 s on 8 vCPUs (AMD EPYC).", "r²SCAN single points at the full cutoff, on the fine mesh with a search for lower electronic states, and on the coarse mesh, in our DFT code (108 atoms): 38 s on one H100.", "single points in PBEsol, RPBE, optB86b-vdW, in our DFT code (108 atoms): 12 s on one H100."]}